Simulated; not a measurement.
{"formula": "NiTe4O12", "space_group": "P1", "property": "surface energy and band edges", "of": {"face": "(0 1 1)", "terminations": ["Te, with half a plane of O at 0.80 Å and 3 O at 0.95 Å beneath it as cut", "half a plane of O, with Te at 1.03 Å beneath it as cut"]}, "method": {"name": "r²SCAN+U (U = 2.4 eV on Ni) on a slab", "program": "dft"}, "notes": ["The cut isn't flat, but goes round some atoms.", "The cut breaks 13.4 Te–O (1.96 to 2.38 Å) bonds per nm², for the two new faces together.", "The slab's two sides differ, so its energy and stress are their means, and any pair of numbers is in the order of the terminations.", "With a U, the d or f electrons at a face may have several states, and no other was sought.", "The slab is bare and stoichiometric. A learned potential (PET-OMat) chose its cut.", "The values leave out spin–orbit coupling.", "The remaining notes are on the crystal's structure and ground state.", "In our tests on oxides of divalent Mn or Ni, the gap in r²SCAN with a U was mostly too narrow, by up to 1.8 eV.", "r²SCAN+U can choose the wrong magnetic order, or give one to a crystal that really has none."], "caution": "Some of these results are doubtful; see the notes after them.", "values": {"mean_surface_energy_J_per_m2": null, "ionisation_energy_eV": null, "electron_affinity_eV": null}, "structure": {"cell": {"a": 5.043, "b": 5.523, "c": 7.533, "alpha": 84.01, "beta": 89.8, "gamma": 89.4}, "sites": [["Ni", "1a", -0.0008, 0.0019, 0.0007], ["Te", "1a", 0.0099, 0.3954, 0.6948], ["Te", "1a", 0.0235, 0.4051, 0.2242], ["Te", "1a", 0.4992, 0.8822, 0.6976], ["Te", "1a", 0.5105, 0.8741, 0.2154], ["O", "1a", 0.1258, 0.3436, 0.9294], ["O", "1a", 0.1802, 0.0167, 0.2432], ["O", "1a", 0.2054, 0.6895, 0.6274], ["O", "1a", 0.3004, 0.1798, 0.6201], ["O", "1a", 0.3651, 0.5568, 0.2704], ["O", "1a", 0.3626, 0.8589, 0.942], ["O", "1a", 0.6372, 0.8965, 0.4552], ["O", "1a", 0.686, 0.1556, 0.1241], ["O", "1a", 0.7066, 0.5879, 0.767], ["O", "1a", 0.806, 0.0743, 0.7616], ["O", "1a", 0.8228, 0.7072, 0.1313], ["O", "1a", 0.8693, 0.41, 0.4631]], "relaxed_in": "r²SCAN+U (U = 2.4 eV on Ni)", "starting_structure": "a calculated one from the Alexandria database", "slab": {"atoms": 85, "thickness_A": 23.3, "surface_cell": {"a": 5.04, "b": 8.86, "gamma": 89.8}}}, "ground_state": {"method": "r²SCAN+U", "program": "dft", "energy_above_hull_meV_per_atom": 108, "magnetic_order": "ferromagnetic", "kind_of_order_is_decided_in_this_method": false}, "notes_on_the_results": {"notes": ["As cut, the slab has an electric field inside, from a polar cut or from charge that passes between its sides, and it wasn't relaxed. Another termination of this face needn't have one. Such a field tilts a slab's levels, and makes its energy depend on its thickness. So its figures are unreliable, and none is given as a value.", "The remaining notes are on the crystal's structure and ground state.", "The magnetic order is undecided, since the lowest states are too close to rank with confidence."], "on_the_method": {"known_error": "None applies, since it gives no value."}}, "run_times": {"this_property": ["The learned potential PET-OMat, first guess at the structure, which DFT may not use (17 atoms): 10 s on 4 vCPUs (Intel Xeon).", "The learned potential PET-OMat, screening and relaxations of candidate slabs, 7 runs: from 71 s (at most 96 atoms, 1 face) to 5.3 min (at most 96 atoms, 13 faces) on 16 vCPUs, summing to 17 min.", "r²SCAN+U single point, 39 runs (spin-polarised): from 15 s (17 atoms, 144 k-points) to 57 min (102 atoms, 56 k-points, cell with vacuum) on 16 vCPUs, summing to 7.2 h.", "r²SCAN+U relaxation in a fixed cell, 6 runs (spin-polarised, cell with vacuum): from 2.6 min (51 atoms, 15 k-points, 7 steps) to 22 min (102 atoms, 25 k-points, 5 steps) on 16 vCPUs, summing to 66 min.", "r²SCAN+U single point with band energies, 3 runs (spin-polarised): from 44 s (17 atoms, 96 k-points, bands at 1 k-point) to 20 min (85 atoms, 77 k-points, bands at 29 k-points, cell with vacuum) on 16 vCPUs, summing to 30 min.", "r²SCAN+U single point with band energies (17 atoms, 32 k-points, bands at 1 k-point, spin-polarised): 49 s on 4 vCPUs (Intel Xeon).", "HSE06 single point (17 atoms, 32 k-points, spin-polarised): 51 s on 16 vCPUs (AMD EPYC).", "HSE06 single point, 2 runs (spin-polarised, cell with vacuum): 6.3 min (68 atoms, 9 k-points) and 17 min (51 atoms, 12 k-points) on 16 vCPUs.", "Together these used 153 vCPU-hours.", "These runs were for 10 cuts of its faces together."]}}